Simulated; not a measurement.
{"formula": "NiO", "space_group": "Fm-3m", "property": "the band gap in LAK, TASK, mTASK or HLE17, semilocal stand-ins for a hybrid", "method": {"name": "a meta-GGA made for gaps, starting from the crystal as relaxed in r²SCAN+U (U = 2.4 eV on Ni)", "program": "VASP 6.6.1", "settings": {"functional": "TASK"}, "run_in": "TASK", "in_general": "Each meta-GGA is self-consistent on the ground state's structure and magnetic order, without spin–orbit coupling. In our tests against measured gaps, mean errors for s–p semiconductors and wide-gap insulators were: TASK +0.1 and −0.5 eV, mTASK +0.4 and +0.5, LAK −0.2 and −2.4, HLE17 −0.3 and −1.7, and r²SCAN −0.6 and −2.5. All were low for oxides with empty d shells, and TASK averaged −0.7 in oxides and fluorides. VASP gives the levels, and our own scripts find the band edges. Any check in GPAW calls Libxc through a wrapper of our own for LAK and HLE17, and makes some of its PAW files afresh."}, "structure": {"cell": {"a": 4.183}, "sites": [["Ni", "4a", 0, 0, 0], ["O", "4b", 0.5, 0.5, 0.5]], "relaxed_in": "r²SCAN+U (U = 2.4 eV on Ni)", "starting_structure": "a measured one from the Crystallography Open Database"}, "values": {"band_gap_in_TASK_in_eV": 2.2, "excess_of_the_least_direct_gap_over_the_band_gap_in_TASK_in_eV": 0.09}, "notes_on_the_results": {"notes": ["Band gap in TASK, by VASP, on the structure and in the magnetic order that r²SCAN+U gave: 2.20 eV, indirect. The least direct gap is 2.29 eV. That is in the zone of the magnetic cell, which is twice as large as the crystal's primitive cell and folds its bands.", "Band gap in r²SCAN+U itself, by our DFT code in the ground state: 3.44 eV, indirect.", "Moments within atomic spheres in TASK: Ni 1.62 μB (r²SCAN+U has 1.66)."]}, "run_times": {"this_calculation": ["VASP, TASK ground state and band-edge search, including its r²SCAN start (4 atoms, 256 k-points, spin-polarised): 2.2 min on 16 vCPUs (Intel Xeon)."]}}